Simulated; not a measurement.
{"formula": "Zr3Zn5", "space_group": "Cmcm", "property": "plasma frequency and Fermi velocity", "method": {"name": "r²SCAN", "program": "The DFT code and BoltzTraP2 26.3.1", "known_error": "In our tests on 28 metals, its plasma frequencies missed the measured ones by 13% in the median and were mostly too high, most of all in the magnets Fe and FeSn, at 1.7 and 2.6 times the measured."}, "notes": ["BoltzTraP2 interpolated the bands from 884 irreducible k-points. The sums over the Fermi surface are at 300 K, without spin–orbit coupling. The plasma frequency is Drude's, unscreened. All electrons are taken to have one mean free path λ, which isn't calculated. Correlations that make electrons heavier are left out."], "structure": {"cell": {"a": 8.866, "b": 6.797, "c": 9.245}, "sites": [["Zr", "4c", 0, 0.145, 0.25], ["Zr", "8e", 0.2997, 0, 0], ["Zn", "4c", 0, 0.5441, 0.25], ["Zn", "8f", 0, 0.1773, 0.5485], ["Zn", "8g", 0.2095, 0.799, 0.25]], "relaxed_in": "r²SCAN", "starting_structure": "a calculated one from the Alexandria database"}, "values": {"plasma_frequency_eV": 2.97, "rms_fermi_velocity_1e5_m_per_s": 3.13, "resistivity_times_mean_free_path_1e-16_ohm_m2": 18.4, "lowest_plasma_frequency_eV": 2.88, "highest_plasma_frequency_eV": 3.04, "resistivity_times_mean_free_path_along_best_axis_1e-16_ohm_m2": 17.4, "resistivity_times_mean_free_path_along_worst_axis_1e-16_ohm_m2": 20.3}, "ground_state": {"method": "r²SCAN", "program": "dft", "energy_above_hull_meV_per_atom": 45, "magnetic_order": "none"}, "notes_on_the_results": {"notes": ["The plasma frequency is 3.04 eV along a, 3.00 along b and 2.88 along c, with a root mean square of 2.97. On their own k-mesh, these sums have 0.60 states per eV and atom at the Fermi level.", "The resistivity times λ is 17.4 × 10⁻¹⁶ Ω m² along a, 17.6 along b and 20.3 along c, with a harmonic mean of 18.4."]}, "run_times": {"this_property": ["r²SCAN single point with band energies, 7 runs (16 atoms, 144 k-points): from 12 s (bands at 60 k-points) to 48 s (bands at 884 k-points) on 16 vCPUs (AMD EPYC), summing to 3.3 min.", "BoltzTraP2, band interpolation and Boltzmann transport, 4 runs (16 atoms, 9 bands): from 3 s (140 irreducible k-points) to 6 s (884 irreducible k-points) on 4 vCPUs (Intel Xeon), summing to 16 s.", "Together these used 54 vCPU-minutes."]}}